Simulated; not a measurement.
{"formula": "GaRuO4", "space_group": "P2_1/c", "property": "magnetic ground state among collinear orders", "method": {"name": "r²SCAN", "program": "dft", "known_error": "On insulators without a U in our tests, it told rightly whether a magnet has a net moment or is an antiferromagnet in 124 of 135, missed measured ordered moments by 0.4 μB on average, and gave an order to 9 of 22 that really have none."}, "notes": ["The moments are spins alone, and a site's is that within a sphere whose radius is about 0.4 of its atom's shortest bond. That holds only a third to three quarters of a 4d or 5d ion's spin.", "A label such as O1 counts that element's sites, in the structure's order."], "caution": "Some of these results are doubtful; see the notes after them.", "structure": {"cell": {"a": 5.458, "b": 4.538, "c": 5.451, "beta": 113.33}, "sites": [["Ga", "2a", 0, 0, 0], ["Ru", "2d", 0.5, 0, 0.5], ["O", "4e", 0.1586, 0.193, 0.3537], ["O", "4e", 0.3502, 0.7015, 0.6594]], "relaxed_in": "r²SCAN", "starting_structure": "a calculated one from the Alexandria database"}, "values": {"magnetic_order": "antiferromagnetic", "kind_of_order_is_decided_in_this_method": true, "net_moment_μB_per_formula_unit": 0.0, "site_moments_μB": {"Ru": [1.4, -1.4], "O1": [0.17, -0.17], "O2": [0.06, -0.06]}, "list_of_orders": [{"order": "the ground state's order (spins opposed in all of the Ru–Ru pairs at 3.55 Å, none at 4.53 Å and half at 5.47 Å)", "energy_meV_per_magnetic_atom": -155}, {"order": "spins opposed in all of the Ru–Ru pairs at 3.55 Å, none at 4.53 Å and none at 5.47 Å", "energy_meV_per_magnetic_atom": -152}, {"order": "spins opposed in half of the Ru–Ru pairs at 3.55 Å, all at 4.53 Å and half at 5.47 Å", "energy_meV_per_magnetic_atom": -102}, {"order": "spins opposed in half of the Ru–Ru pairs at 3.55 Å, none at 4.53 Å and all at 5.47 Å", "energy_meV_per_magnetic_atom": -98}, {"order": "parallel spins", "energy_meV_per_magnetic_atom": 0}]}, "ground_state": {"method": "r²SCAN", "program": "dft", "energy_above_hull_meV_per_atom": 5}, "notes_on_the_results": {"notes": ["By their coarse meshes of k-points, the list's energies can be several meV off.", "Spins are opposed in all of the Ru–Ru pairs at 3.55 Å and in none at 4.54 Å. The spins form alternating (1 0 −2) layers, 2.7 Å apart.", "This is the lowest state found from 11 collinear starts. The list's distances and energies, per Ru, are from rougher runs with fewer k-points, on the structure relaxed from parallel spins. With the two compared states relaxed and with the full k-points, this state lies 157 meV per Ru below parallel spins. The list leaves out further states, from −97 up. In the list, the state at 0 is a metal.", "Without a U, the gap in r²SCAN of a compound with moments on an open d shell can be several times too narrow.", "The ground state leaves out spin–orbit coupling, which is strong on Ru, and can change or remove the moments, and with them the order and any gap."]}}